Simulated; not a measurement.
{"formula": "La3AuSiS7", "space_group": "P6_3", "property": "band gap under pressure", "method": {"name": "r²SCAN, from cells of slightly less and more volume with the shape and atoms relaxed, at 0 K", "program": "dft", "known_error": "In our tests of r²SCAN on nine mostly stiff crystals without moments, the gap's dE/d ln V was on average 1.0 eV from the measured one and its dE/dP 7 meV per GPa, though a soft crystal's error per GPa can be many times that."}, "notes": ["The slopes leave out spin–orbit coupling, which can change them.", "The remaining notes are on the crystal's structure and ground state.", "The gap in r²SCAN is typically 20 to 30% too narrow, by our tests.", "With spin–orbit coupling a gap in r²SCAN is usually too narrow, so it needn't be nearer the real one than the gap without."], "structure": {"cell": {"a": 10.446, "c": 5.874}, "sites": [["La", "6c", 0.1219, 0.3585, 0], ["Au", "2a", 0, 0, 0.0223], ["Si", "2b", "1/3", "2/3", 0.4115], ["S", "2b", "1/3", "2/3", 0.7702], ["S", "6c", 0.0879, 0.2636, 0.512], ["S", "6c", 0.1183, 0.5915, 0.2712]], "relaxed_in": "r²SCAN", "starting_structure": "a guess, made by putting other elements into another crystal's structure, and relaxing or resizing it with learned potentials"}, "values": {"gap_slope_with_pressure_meV_per_GPa": -27.8, "gap_slope_with_log_volume_eV": 1.88, "least_direct_gap_slope_with_log_volume_eV": 1.88, "hydrostatic_bulk_modulus_GPa": 67.5}, "ground_state": {"method": "r²SCAN", "program": "dft", "energy_above_hull_meV_per_atom": 0, "band_gap_eV": 1.99, "band_gap_with_spin_orbit_eV": 1.87, "magnetic_order": "none"}, "notes_on_the_results": {"notes": ["With 2% less and more volume (steps of 0.02 in ln V), and the shape and atoms relaxed, the pressure changes by +1.41 and −1.29 GPa, which is a bulk modulus of 67.5 GPa. Each 1% of volume changes a by 0.34% and c by 0.32%.", "The r²SCAN gap changes by −38 meV when squeezed and by +37 meV when stretched, so dE/d ln V is 1.88 eV and dE/dP is −27.8 meV per GPa.", "The gap stays direct, so the least direct gap has nearly the same slope."]}, "run_times": {"this_property": ["r²SCAN relaxation in a fixed cell, 5 runs (24 atoms, 112 k-points): from 27 s (3 steps) to 61 s (5 steps) on 16 vCPUs (AMD EPYC), summing to 3.4 min.", "r²SCAN single point with band energies, 3 runs (24 atoms, 36 k-points, bands at 33 k-points): 20 to 29 s each on 16 vCPUs (AMD EPYC), summing to 76 s.", "Together these used 74 vCPU-minutes."]}}